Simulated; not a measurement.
{"formula": "Ti3NiRhIrGa3", "space_group": "P-6", "property": "Mössbauer parameters", "of": {"nucleus": "193Ir"}, "method": {"name": "r²SCAN", "program": "dft", "known_error": "These runs use's own PAW data, which differ from the ground state's."}, "notes": ["Spin–orbit coupling is left out, which can move the gradients at and beside Ir. In our tests it moved some heavy elements' by next to nothing, and Bi's in Bi₂Se₃ by over half."], "structure": {"cell": {"a": 7.082, "c": 3.002}, "sites": [["Ti", "3j", 0.3852, 0.0008, 0], ["Ni", "1a", 0, 0, 0], ["Rh", "1d", "1/3", "2/3", 0.5], ["Ir", "1f", "2/3", "1/3", 0.5], ["Ga", "3k", 0.0025, 0.7311, 0.5]], "relaxed_in": "r²SCAN", "starting_structure": "a calculated one from the Open Quantum Materials Database"}, "values": {"sites": {"Ir": {"isomer_shift_mm_per_s": 1.31, "quadrupole_splitting_mm_per_s": 3.8, "Vzz_1e21_V_per_m2": 24.6, "asymmetry": 0, "Vzz_axis": "along c"}}}, "ground_state": {"method": "r²SCAN", "program": "dft", "energy_above_hull_meV_per_atom": 0, "magnetic_order": "none"}, "notes_on_the_results": {"notes": ["The parameters are for atoms at rest. Velocities are for the γ ray of 73 keV. The splitting has the sign of eQVzz, for the ground level's tabulated quadrupole moment Q of +751 mb (Stone, IAEA, INDC(NDS)-0833, 2021).", "By Löwdin's projections in the DFT code, Ir's d orbitals hold 7.96 electrons, and dxy + dx²−y² − (dxz + dyz)/2 − dz² is +0.09, with z along the axis of Vzz. These counts move charge from anions to cations, so they compare only between sites with like neighbours, and to about 0.03 electron. A positive imbalance makes Vzz more positive, but uneven p orbitals, which aren't counted, often outweigh it.", "The isomer shift is against Ir metal, from the density at the nucleus by a straight line that is fitted to the measured shifts of 7 sites. So few sites make the known error itself unsure, and five of them are complex ions, which we calculated in salts of our own choice."]}, "run_times": {"this_property": ["r²SCAN single point with electric field gradients (9 atoms, 3,888 k-points): 3.4 min on 4 vCPUs (Intel Xeon).", "r²SCAN single point with electric field gradients on a coarser k-mesh as a check (9 atoms, 1,701 k-points): 1.7 min on 4 vCPUs (Intel Xeon).", "r²SCAN single point (9 atoms, 784 k-points): 40 s on 4 vCPUs (AMD EPYC).", "Together these used 23 vCPU-minutes."]}}